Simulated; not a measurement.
{"formula": "ZnC2O4", "space_group": "P2_1/c", "property": "point defect", "of": {"defect": "S on O's site", "site": ["O", "4e", 0.2015, 0.2029, 0.8223]}, "method": {"name": "r²SCAN supercell at one k-point, searched from several starting structures in PBEsol, relaxed in VASP, given its energies by single points in our DFT code, corrected for its size, and set against HSE06's band edges", "program": "VASP 6.6.1 for the supercells' structures, with our DFT code for their energies, our DFT code for the band edges and the permittivity, and pydefect 0.10.1 for the correction", "known_error": "This sort of defect wasn't checked systematically, but donors' levels deeper than 0.1 eV were 0.4 eV from measured ones on average, and anion vacancies' 0.6 eV; formation energies were 0.5 eV off for Schottky and Frenkel pairs, nearly all in halides, and a like calculation of neutral oxygen vacancies was 0.8 eV off. All those tests but the oxygen vacancies' had VASP's energies for the supercells, and not our DFT code's. The cells weren't relaxed again in our DFT code, which would usually change the energies only slightly. A capture's relaxation and emission peak are more sensitive to that."}, "notes": ["An electron that might trap itself beside it wasn't sought. Only the nearest neighbours are listed, so longer bonds may be left out. HSE06 often makes so wide a gap too narrow, by a few tenths of an eV or, in the widest, by over 2 eV, so levels may lie further from one edge or both than is given, and one just inside the true gap may be missed. The edges' error also passes into the formation energies of charged states, and of those with a shallow or localised carrier.", "The remaining notes are on the crystal's structure and ground state.", "The gap in r²SCAN is typically 20 to 30% too narrow, by our tests."], "caution": "Some of these results are doubtful; see the notes after them.", "values": {"host_band_gap_eV": 5.18, "stable_charges": [1, 0], "further_charges_may_be_stable": true, "transition_levels": [{"charges": "+1/0", "above_valence_band_eV": 0.98, "below_conduction_band_eV": 4.21}], "formation_energy_with_fermi_level_at_valence_band_top_eV": {"+1": 0.3, "0": 1.28}, "formation_energy_with_fermi_level_in_mid_gap_eV": 1.28, "growth_for_these_energies": {"favours_the_defect": "most", "chemical_potentials_from_elements_at_0_K_eV": {"S": -0.23, "O": -2.05}, "in_equilibrium_with": ["the phases into which the crystal would decompose, in its place", "solid CO₂ from the Materials Project", "solid ZnCO₃ from the Materials Project", "solid ZnS from the Materials Project"]}, "unpaired_electrons": {"+1": 1, "0": 0}, "capture_of_a_carrier": {"charge_before": 1, "captures": "electron", "zero_phonon_line_eV": 4.21, "relaxation_energy_eV": 0.66, "mean_phonon_energy_meV": 86, "huang_rhys_factor": null, "classical_barrier_to_nonradiative_capture_eV": null, "emission_peak_if_radiative_eV": 3.55, "emission_width_at_300_K_eV": 0.58}}, "structure": {"cell": {"a": 5.331, "b": 5.118, "c": 6.132, "beta": 119.68}, "sites": [["Zn", "2a", 0, 0, 0], ["C", "4e", 0.4554, 0.1182, 0.9101], ["O", "4e", 0.2015, 0.2029, 0.8223], ["O", "4e", 0.3574, 0.7099, 0.6351]], "relaxed_in": "r²SCAN", "starting_structure": "a calculated one from the Materials Project"}, "ground_state": {"method": "r²SCAN", "program": "our DFT code", "energy_above_hull_meV_per_atom": 81, "magnetic_order": "none"}, "notes_on_the_results": {"notes": ["Charges from +2 to −2 were calculated, in a supercell of 84 atoms whose images lie 10.2 Å apart. There, at one mean-value k-point, away from Γ, VASP relaxed 16 defect structures with PBEsol, and then, with r²SCAN, the best at each charge that the defect held. A relaxation stops, often at its first step in the second functional, once it is predicted to gain under 4 meV more in the first or 8 meV in the second, and that gain is counted. One that runs out of steps may have up to 50 meV left. The size correction (after Kumagai and Oba) uses a static permittivity of 7 to 24 by axis. Of two sites it is on the one that is lowest at a charge of 0, by 0.34 eV in PBEsol. Its other charges were started only there, and on another site its levels may differ.", "Aligned by the mean electrostatic potential, HSE06's valence-band top lies 0.97 eV below r²SCAN's, and its conduction-band bottom 0.52 eV above r²SCAN's, whose gap is 3.69 eV with the supercell's settings. Unless it is said below, a deep level stays put while those edges move, so its depth changes by that edge's shift.", "The formation energies and levels are from single points in our DFT code with r²SCAN, at the same k-point, on the structures that VASP relaxed: the perfect cell's and the defect's at charges of +2, +1, 0, −1 and −2, and also as the trapped hole distorts it. The elements' energies are our DFT code's too, as the chemical potentials are. The structures, the spins, the orbitals that decide which states count and the relaxation that follows a capture are VASP's. So are r²SCAN's own gap and band edges above, and the energy by which the perfect crystal traps a carrier, which therefore compares only roughly with the energies here.", "At a charge of 0, it has 1 C at 1.65 Å, where O had 1 C at 1.26 Å, and lies 0.3 Å off the site. At a charge of −1, with one unpaired electron and 66% of the atoms' spin on two C and one O, it has 1 C at 1.70 Å, where O had 1 C at 1.26 Å, and lies 0.4 Å off the site. At a charge of +1, with one unpaired electron and 32% of the atoms' spin on one S, it has 1 C at 1.66 Å, where O had 1 C at 1.26 Å, and lies 0.3 Å off the site.", "These energies put the crystal 81 meV per atom above its competing phases of other formulas, so it is taken as level with them, which narrows the chemical potentials' range or fixes them.", "At a charge of +1 the defect can capture an electron from the conduction-band bottom, which frees 4.21 eV. The atoms then move, and give 0.66 eV to phonons, so the emission peaks at 3.55 eV. Of that relaxation, 0.46 eV is the correction for the cell's size, mostly for the ions' polarisation beyond it. The motion and its forces are only those within the cell. By the forces that set off that motion, the phonons' mean energy is 86 meV. That makes the band 0.56 eV wide at half its height in the cold, and 0.58 eV at 300 K. The classical barrier to capture and the Huang–Rhys factor are too sensitive to the small forces that were left on the initial structure to be given. Any error in HSE06's gap passes into these energies. Stiff modes rule the phonons' mean energy, so a Huang–Rhys factor made from it would be a lower bound. The electron is taken from its band's edge, though by this method it first traps itself in this crystal, by 1.29 eV, which would lower the zero-phonon line by as much. In our tests in GaN, this method's emission peaks were 0.15 to 0.9 eV too low.", "At a charge of −1, but for the move of the conduction-band bottom to HSE06's, electrons are bound hardly more deeply than in the perfect crystal, if at all, and may lie on the host. So that charge isn't counted. Whether a charge more negative than 0 is stable isn't known, since that turns on an energy that this method can't give.", "These numbers aren't settled, and are only for information. With the Fermi level at the valence-band top, the formation energy came out at 5.53 eV at a charge of −1 and 11.50 eV at −2. Counted from the valence-band top, the runs put the level (0/−1) at 4.25 eV.", "With the Fermi level at the valence-band top, the formation energy is 1.67 eV at a charge of +2. By these runs that charge is never stable, and in a larger cell the defect may not keep it.", "O₂ is taken as no richer than at 1000 K and 1 bar, and all else is at 0 K. No growth is in equilibrium with so unstable a crystal. Its own atoms' chemical potentials are on average 0.08 eV higher than those that are used, and one element's may be many times that, which would shift the formation energies, but not the levels. The supercell's shape and volume were held, and the strain around this S reaches its images, so the formation energies may be too high or too low."]}, "run_times": {"this_property": ["Our DFT code, r²SCAN single point (14 atoms, 72 k-points): 7 s on 4 vCPUs (AMD EPYC).", "Our DFT code, HSE06 single point with band energies (14 atoms, 36 k-points, bands at 1 k-point): 26 s on 16 vCPUs (AMD EPYC).", "Our DFT code, r²SCAN single point with band energies (14 atoms, 144 k-points, bands at 4 k-points): 10 s on 4 vCPUs (AMD EPYC).", "Our DFT code, r²SCAN DFPT Γ-point phonons, permittivity and Born charges with their ground state (14 atoms, 72 k-points, further k-points of its own for the field's response): 23 s on 16 vCPUs (AMD EPYC).", "pydefect, finite-size charge corrections, 29 runs: 2 to 8 s each on 4 vCPUs, summing to 1.9 min.", "Our DFT code, r²SCAN single point, 7 runs (84 atoms, 1 k-point): from 17 s to 41 s (spin-polarised, charged cell) on 4 vCPUs (Intel Xeon), summing to 3.5 min.", "Our DFT code, r²SCAN single point with band energies (14 atoms, 144 k-points, bands at 16 k-points): 18 s on 4 vCPUs (Intel Xeon).", "Its runs, timed or not, include those on the perfect crystal, and any on an element, but not those behind its hull of competing phases."]}}